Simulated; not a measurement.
{"formula": "AlF3", "space_group": "R-3c", "property": "self-trapping of a carrier as a small polaron", "of": {"carrier": "electron"}, "method": {"name": "r²SCAN supercell at one k-point, searched from several distortions in PBEsol, with the carrier's self-interaction avoided by taking its energy from an orbital of the distorted, neutral cell and its forces from a run with a twentieth of it, and corrected for the cell's size", "program": "VASP 6.6.1, with our DFT code for the permittivities, and pydefect 0.10.1 for the correction", "known_error": "In 34 cases in oxides and halides, of which only three were free holes, it agreed with measurement on whether a carrier traps itself."}, "notes": ["A starting distortion around a single atom was calculated for Al, and for no other element.", "The remaining notes are on the crystal's structure and ground state.", "The gap of a halide in r²SCAN is typically 25 to 35% too narrow, by our tests."], "structure": {"cell": {"a": 4.884, "c": 12.482}, "sites": [["Al", "6b", 0, 0, 0], ["F", "18e", 0.4136, 0, 0.25]], "relaxed_in": "r²SCAN", "starting_structure": "a measured one from the Crystallography Open Database"}, "values": {"trapping_energy_eV": 0.0}, "ground_state": {"method": "r²SCAN", "program": "our DFT code", "energy_above_hull_meV_per_atom": 0, "magnetic_order": "none"}, "notes_on_the_results": {"notes": ["The supercell has 64 atoms, and its images lie 9.8 Å apart. In that cell, at one mean-value k-point, away from Γ, VASP relaxed two starting distortions with PBEsol, in which none bound the electron, and then the likeliest that hadn't stayed localised with r²SCAN. In r²SCAN, at that k-point, the undistorted cell's lowest empty orbital is 52% on F and 48% on Al, counting only what lies within spheres about the atoms, which would miss much of it if it is s-like.", "No self-trapped electron was found. Held on a single Al (one with 6 F neighbours), it costs 0.4 eV more than a free one in PBEsol. From the likeliest other starting structure it spread too far to count as localised in both functionals, even when the forces that it exerts on the atoms were artificially increased. So the trapping energy is given as 0. A large polaron, wider than the cell, isn't ruled out."]}, "run_times": {"this_property": ["Our DFT code, r²SCAN single point (8 atoms, 5×5×5 k-mesh): 4 s on 4 vCPUs (AMD EPYC).", "Our DFT code, r²SCAN DFPT Γ-point phonons, permittivity and Born charges with their ground state (8 atoms, 5×5×5 k-mesh, 5×5×5 k-mesh for the density and further k-points of its own for the field's response): 8 s on 16 vCPUs (AMD EPYC).", "pydefect, finite-size charge corrections: 2 s on 4 vCPUs (Intel Xeon)."]}}